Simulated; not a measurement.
{"formula": "EuTiO3", "space_group": "Pm-3m", "property": "relaxed structure and ground state", "method": {"name": "r²SCAN+D3", "program": "dft", "in_general": "The crystal is relaxed with density functional theory in a plane-wave PAW code, using r²SCAN+D3, with spin. That is r²SCAN, a meta-GGA functional, with the D3(BJ) correction for dispersion forces. DFT starts from a learned potential's guess (PET-MAD or PET-OMat) where that lies near the starting structure, and from the starting structure too where the guess goes far. A few collinear magnetic orders are tried wherever a moment survives, and the relaxation keeps the starting symmetry unless such an order lowers it. All this is at 0 K, for perfectly ordered crystals, without zero-point energy, spin–orbit coupling or a Hubbard U. D3 adds an attraction between pairs of atoms, whose strength goes by their elements and their numbers of neighbours. It is used with Becke–Johnson damping and without its three-body term. D4 has one, but its pair terms differ too, since they depend on charges and have other fitted numbers. In the binding between layers, chains or molecules, that difference outweighed the triples in about half of 38 crystals that we compared. For some elements the pairs' strength can change abruptly with the number of neighbours, which put steps of up to 75 meV per atom in the energies of their measured crystals as we scaled the cells. Such steps turned up with Cr, Mn, Fe, Co, Ni, Ge, Mo, Tc, Ru, Pd, In, Sn, W, Re, Tl and Pb, though seldom with some of them.", "caveats": ["r²SCAN can make the volume of a compound of divalent Eu 5% too small. It also binds trivalent Eu too weakly, by about 0.6 eV for each Eu atom beyond its usual error, in our test against measurement.", "The ground state's runs didn't search the filling of the open d or f shell, so a state of lower energy, perhaps with a gap, may have been missed."]}, "notes": ["r²SCAN can make the volume of a compound of divalent Eu 5% too small. It also binds trivalent Eu too weakly, by about 0.6 eV for each Eu atom beyond its usual error, in our test against measurement."], "caution": "Some of these results are doubtful; see the notes after them.", "structure": {"cell": {"a": 3.887}, "sites": [["Eu", "1a", 0, 0, 0], ["Ti", "1b", 0.5, 0.5, 0.5], ["O", "3c", 0, 0.5, 0.5]], "relaxed_in": "r²SCAN+D3", "starting_structure": "a measured one from the Crystallography Open Database", "before_relaxation": {"space_group": "Pm-3m", "cell": {"a": 3.905}, "sites": [["Eu", "1a", 0, 0, 0], ["Ti", "1b", 0.5, 0.5, 0.5], ["O", "3c", 0, 0.5, 0.5]]}}, "values": {"volume_Å3_per_atom": 11.75, "density_g_per_cm3": 7.01, "formation_energy_eV_per_atom": -3.5, "band_gap_eV": 0.0, "magnetic_order": "antiferromagnetic", "net_spin_moment_μB_per_formula_unit": 0.0, "largest_atomic_spin_moment_μB": 6.68}, "measured": ["Measured at an unlisted temperature: a = 3.905 Å (Brous et al., Acta Crystallographica 6, 67, 1953; COD 2310755). The relaxed volume is 1.4% smaller."], "notes_on_the_results": {"notes": ["Relaxed EuTiO₃: space group Pm-3m, 5 atoms in the primitive cell, 11.75 Å³ per atom, 7.01 g/cm³", "Neighbours: Eu has 12 O at 2.75 Å [EuO₁₂ cuboctahedron]. Ti has 6 O at 1.94 Å [TiO₆ octahedron]. O has 2 Ti at 1.94 Å (180° apart) and 4 Eu at 2.75 Å. The shortest Eu–Ti distance is 3.37 Å, Eu–Eu 3.89 Å and Ti–Ti 3.89 Å.", "Formation energy: −3.500 eV per atom, from distorted bcc Eu (space group Cmme, antiferromagnetic in r²SCAN+D3), ω-Ti (space group P6/mmm; r²SCAN+D3 puts this form 22 meV per atom lower than hcp Ti) and O₂ molecules.", "Magnetism: antiferromagnetic, with no net moment. Spins are opposed in all of the Eu–Eu pairs at 3.89 Å and in none at 5.50 Å. The spins form alternating (111) layers, 2.2 Å apart. The pairs that O bridges at over 140° are Eu–O–Eu at 5.50 Å (180°), all parallel. The moments within atomic spheres, whose radii are about 0.4 of each atom's shortest bond and so grow with it, are Eu ±6.68 μB.", "This is the lowest state found from 16 collinear starts. On the structure relaxed from parallel spins, rougher runs with fewer k-points give the states these energies in meV per Eu, by the share of Eu–Eu pairs that are opposed: this order (all at 3.89 Å and none at 5.50 Å), −4.6; parallel, 0; 1/3 at 3.89 Å and 2/3 at 5.50 Å, +4.0; 2/3 at 3.89 Å and 2/3 at 5.50 Å, +4.0. With the full k-points, and relaxed only where that promised a gain, this state lies 4.2 meV per Eu below parallel spins. This order promised next to none, so its structure is the one to which the parallel start relaxed.", "Band gap (r²SCAN+D3): none, as the valence and conduction bands overlap, by at least 0.05 eV. The density of states at the Fermi level, averaged over about 0.1 eV, is 0.26 per eV per atom. But r²SCAN puts europium's filled 4f states too high, which often closes a gap. The electrons here nearly fill whole bands, so the real crystal may well be a semiconductor."], "on_the_method": {"caveats": ["The density of states at the Fermi level, averaged over about 0.1 eV, is 0.26 per eV per atom. But r²SCAN puts europium's filled 4f states too high, which often closes a gap."]}}, "run_times": {"this_calculation": ["r²SCAN+D3 single point, 26 runs (spin-polarised): from 4 s (5 atoms, 256 k-points, light settings) to 25 s (20 atoms, 108 k-points, light settings) on 4 vCPUs, summing to 3.5 min.", "r²SCAN+D3 relaxation (5 atoms, 686 k-points, spin-polarised, 5 steps): 10 s on 4 vCPUs (Intel Xeon).", "r²SCAN+D3 single point with band energies, 2 runs (10 atoms, 9×9×9 k-mesh, spin-polarised): 7 s (bands at 72 k-points) and 13 s (bands at 232 k-points) on 16 vCPUs (AMD EPYC).", "r²SCAN+D3 single point with band energies (10 atoms, 9×9×9 k-mesh, bands at 12 k-points, spin-polarised): 9 s on 4 vCPUs (AMD EPYC).", "s-dftd3, D3 dispersion energies at several volumes (5 atoms): 2 s on 4 vCPUs (Intel Xeon).", "Together these used 21 vCPU-minutes."]}}